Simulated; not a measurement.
{"formula": "TlBi2", "space_group": "P6/mmm", "property": "surface energy and work function", "of": {"face": "(1 0 -1 0)", "termination": "half a plane of Tl, with Bi at 1.63 Å beneath it as cut"}, "method": {"name": "r²SCAN+rVV10 on a slab", "program": "dft", "known_error": "In our r²SCAN tests, work functions were 0.2 eV too low on average and up to 0.7 (37 faces of 16 crystals), and five elements' mean surface energies within 21% of measurement; compounds' are untested."}, "notes": ["The surface stress is rough: in our test on one face of a metal, it went from 0.8 to 1.9 N/m with the mesh and the thickness.", "The cut leaves half of one plane on each side, and a face that ends in a whole plane can have very different values.", "The cut breaks 31.4 Tl–Bi (3.68 Å) and 5.2 Bi–Bi (3.27 Å) bonds per nm², for the two new faces together.", "The slab is bare and stoichiometric. A learned potential (PET-OMat) chose its cut and starting positions, from which r²SCAN+rVV10 relaxed it. A reconstruction may have been missed, and no other thickness was tried.", "The values leave out spin–orbit coupling."], "structure": {"cell": {"a": 5.666, "c": 3.369}, "sites": [["Tl", "1a", 0, 0, 0], ["Bi", "2d", "1/3", "2/3", 0.5]], "relaxed_in": "r²SCAN+rVV10", "starting_structure": "a calculated one from the Materials Project", "slab": {"atoms": 18, "thickness_A": 14.7, "surface_cell": {"a": 3.37, "b": 11.33, "gamma": 90.0}}}, "values": {"surface_energy_J_per_m2": 0.46, "work_function_eV": 3.79, "tensile_surface_stress_averaged_over_directions_N_per_m": 0.1, "outer_atoms_move_out_from_slab_middle_A": {"Tl": -0.23}}, "ground_state": {"method": "r²SCAN+rVV10", "program": "dft", "energy_above_hull_meV_per_atom": 18, "magnetic_order": "none"}, "notes_on_the_results": {"notes": ["Another cut of this face gives 0.47 J/m², as the mean of its two sides."]}, "run_times": {"this_property": ["The learned potential PET-OMat, first guess at the structure, which DFT may not use (3 atoms): 7 s on 4 vCPUs (AMD EPYC).", "The learned potential PET-OMat, screening and relaxations of candidate slabs, 4 runs (at most 112 atoms): from 29 s (1 face) to 2.1 min (11 faces) on 16 vCPUs (AMD EPYC), summing to 3.6 min.", "r²SCAN+rVV10 relaxation in a fixed cell, 5 runs (cell with vacuum): from 14 s (15 atoms, 49 k-points, 4 steps) to 62 s (30 atoms, 28 k-points, 7 steps) on 16 vCPUs (AMD EPYC), summing to 2.6 min.", "r²SCAN+rVV10 single point, 7 runs: from 12 s (15 atoms, 100 k-points, cell with vacuum) to 44 s (30 atoms, 60 k-points, cell with vacuum) on 16 vCPUs, summing to 2.4 min.", "r²SCAN+rVV10 single point, 3 runs (3 atoms): from 11 s (2,000 k-points) to 39 s (2,400 k-points) on 4 vCPUs (Intel Xeon), summing to 83 s.", "Together these used 2.4 vCPU-hours.", "These runs were for 5 cuts of its faces together."]}}